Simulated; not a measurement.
{"formula": "DyCoSi", "space_group": "Pnma", "property": "magnetic moments under pressure", "method": {"name": "r²SCAN, from cells of slightly less and more volume with the shape and atoms relaxed, at 0 K", "program": "our DFT code", "known_error": "In our tests of r²SCAN on three strongly magnetic metals, the net moment's fall with pressure was within 12% of the measured one in two of them, but three times too small in YFe₂, and in 29 crystals whose d ln m/d ln V was 1 or more, another meta-GGA found no magnetic order in half, and typically differed by a factor of two in the rest; none of those tests used our PAW files with 4f in the core."}, "notes": ["The remaining notes are on the crystal's structure and ground state.", "A real form can lie above another if it is made at high pressure or temperature. DFT can also misrank two forms, as r²SCAN puts rutile above anatase, and hcp Co above bcc.", "Dy is calculated as trivalent, with its 4f electrons held in the core, so their moment and levels are left out. Its PAW file is pslibrary's, regenerated with an added f projector that was set by agreement with VASP.", "r²SCAN puts the magnetic metals Cr, Fe and Co too low in energy beside many of their compounds, so one that has been made can seem unstable, most of all where that element is among its competing phases.", "r²SCAN can give a metal moments that are too large, or that the real one lacks, and can choose the wrong order."], "caution": "The crystal's structure or ground state is in some doubt; see the notes after the results.", "structure": {"cell": {"a": 6.932, "b": 4.217, "c": 6.779}, "sites": [["Dy", "4c", 0.0233, 0.25, 0.1888], ["Co", "4c", 0.3516, 0.25, 0.9313], ["Si", "4c", 0.1927, 0.25, 0.6073]], "relaxed_in": "r²SCAN", "starting_structure": "a measured one from the Crystallography Open Database"}, "values": {"log_moment_slope_with_log_volume": 4.05, "hydrostatic_bulk_modulus_GPa": 93.1}, "ground_state": {"method": "r²SCAN", "program": "our DFT code", "energy_above_hull_meV_per_atom": 42, "magnetic_order_without_4f_moments": "antiferromagnetic"}, "notes_on_the_results": {"notes": ["With 2% less and more volume (steps of 0.02 in ln V), and the shape and atoms relaxed, in the same magnetic order, the pressure changes by +1.93 and −1.80 GPa, which is a bulk modulus of 93.1 GPa. Each 1% of volume changes a by 0.14%, b by 0.20% and c by 0.66%.", "The integral of the spin density's size, which is 0.43 μB per atom, changes by −8.39% when squeezed and by +7.81% when stretched, so d ln m/d ln V is 4.05.", "The remaining notes are on the crystal's structure and ground state.", "The crystal lies 42 meV per atom above another structure of this formula, one built by analogy with a form of TbCoSi, in space group P4/nmm."]}, "run_times": {"this_property": ["Our DFT code, r²SCAN relaxation in a fixed cell, 6 runs (12 atoms, 450 k-points, spin-polarised): from 45 s (2 steps) to 81 s (4 steps) on 16 vCPUs (AMD EPYC), summing to 6.0 min."]}}